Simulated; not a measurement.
{"formula": "NiPd6Cu", "space_group": "P4/mmm", "property": "orbital make-up of the electronic states", "method": {"name": "r²SCAN, with Löwdin's projections of the states", "program": "our DFT code", "known_error": "In our tests on 61 crystals, our DFT code and VASP agreed within 0.05 eV on a centre and 1 point on a share nine times in ten, but another choice of orbitals often changes a share by 10 to 60% of itself, and typically moves a centre by 0.1 eV, or by 0.3 for an early metal's d and 0.7 for a metal's p."}, "notes": ["Our DFT code projects the states on free atoms' orbitals, made orthogonal by Löwdin's method, and our own script averages over energy, so counts and shares are approximate.", "A shell's centre is the mean energy of the middle 80% of its filled states, over all its element's atoms, and its marks are the means around their 10% and 90% points. Its count includes its share of the bonds, so a formally empty shell has one too.", "Energies are from the Fermi level, and states are counted down to −12 eV. A shell may have gaps between its marks, so its centre is a mean and needn't be a level. Weight in a distant band can pull a mark far out, and the centre too.", "Densities of states are of both spins, and are converged to about 5%, except beside narrow peaks and in dips. Those at the Fermi level are averaged over about 0.1 eV, so beside a steep edge they take in its tail.", "The rest of the states lies in shells that aren't named, such as most elements' outer s, or in no orbital, as between the atoms. Most metals' empty p shells aren't projected on, so their neighbours' counts and shares take in part of that weight.", "The remaining notes are on the crystal's structure and ground state.", "r²SCAN can give a metal moments that are too large, or that the real one lacks, and can choose the wrong order."], "values": {"filled_shells": {"Ni 3d": {"electrons_per_atom": 8.7, "centre_eV": -2.06, "lower_mark_eV": -4.0, "upper_mark_eV": -0.5}, "Pd 4d": {"electrons_per_atom": 9.3, "centre_eV": -2.77, "lower_mark_eV": -4.8, "upper_mark_eV": -0.7}, "Cu 3d": {"electrons_per_atom": 9.8, "centre_eV": -2.05, "lower_mark_eV": -3.7, "upper_mark_eV": -0.8}}, "states_at_the_fermi_level_per_eV_per_atom": 1.06, "mean_states_per_eV_per_atom_in_ranges_from_the_fermi_level": {"−1.5 to 0 eV": 1.77, "−0.3 to 0 eV": 1.21, "0 to 0.3 eV": 1.08, "0 to 1.5 eV": 0.48}, "shares_at_the_fermi_level_percent": {"Pd 4d": 71, "Ni 3d": 18, "Cu 3d": 2, "the rest": 8}, "states_at_the_fermi_level_per_eV_per_atom_of_its_element": {"Ni 3d": 1.53, "Pd 4d": 1.01, "Cu 3d": 0.21}}, "structure": {"cell": {"a": 3.844, "c": 7.631}, "sites": [["Ni", "1a", 0, 0, 0], ["Pd", "1c", 0.5, 0.5, 0], ["Pd", "1d", 0.5, 0.5, 0.5], ["Pd", "4i", 0, 0.5, 0.2479], ["Cu", "1b", 0, 0, 0.5]], "relaxed_in": "r²SCAN", "starting_structure": "a calculated one from the Alexandria database"}, "ground_state": {"method": "r²SCAN", "program": "our DFT code", "energy_above_hull_meV_per_atom": 29, "magnetic_order": "ferromagnetic"}, "notes_on_the_results": {"notes": ["Within 1.5 eV of the Fermi level the density of states, per eV and atom and averaged over about 0.1 eV, is highest (2.40) at −0.85 eV. Within 1.5 eV of the Fermi level it is lowest (0.25) at the upper end of that range."]}, "run_times": {"this_property": ["Our DFT code, r²SCAN single point with density of states (8 atoms, 405 k-points, 2,601-point k-mesh for the density of states, spin-polarised): 39 s on 16 vCPUs (AMD EPYC)."]}}